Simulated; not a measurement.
{"formula": "Y5IrAu4", "space_group": "P4/mmm", "property": "optical response and colour of a metal", "method": {"name": "r²SCAN", "program": "dft", "known_error": "In our tests on 21 metals, its reflectance near 633 nm missed the measured one by 4 percentage points in the median, but by 19 to 28 in copper, TiN and AuAl₂, and in an earlier test by 38 in VN."}, "notes": ["The spectrum is that of independent particles, without local fields or spin–orbit coupling. The free electrons' damping isn't calculated, but taken as 0.1 eV. The transitions between bands are smeared by 0.1 eV, and their lifetimes, which would smooth peaks and dips, are left out.", "A reflectance is a flat surface's at normal incidence, and the colour is that of its mirror reflection in daylight. They and ε are means over polarisations. The film is free-standing and has that mean ε, and the sunlight is AM1.5G. The sphere is far smaller than the wavelength, and a value for a range is a mean over photon energy. The dip is the lowest clear local minimum from 390 to 750 nm, and its place is only rough.", "r²SCAN puts the filled d bands of Au too high, so any transitions from them begin too low, in a true metal by some tenths of an eV.", "The lowest plasmon is taken as the first energy at which ε₁ rises through zero with an ε₂ under 2, or under 5 if that zero is sharp. The strongest peak of energy loss can lie far higher. Over 8 eV ε₁ often grazes zero, so the plasmon can be many eV wide, and another zero could have counted. Its energy hasn't been tested against measurement."], "structure": {"cell": {"a": 3.533, "c": 17.939}, "sites": [["Y", "1a", 0, 0, 0], ["Y", "2g", 0, 0, 0.2039], ["Y", "2g", 0, 0, 0.4082], ["Ir", "1d", 0.5, 0.5, 0.5], ["Au", "2h", 0.5, 0.5, 0.1007], ["Au", "2h", 0.5, 0.5, 0.3044]], "relaxed_in": "r²SCAN", "starting_structure": "a calculated one from the Alexandria database"}, "values": {"unscreened_plasma_energy_of_free_electrons_eV": 4.98, "least_unscreened_plasma_energy_over_polarisations_eV": 4.21, "polarisation_of_plasmon_and_onset": "across c", "lowest_plasmon_eV": 11.43, "interband_onset_eV": null, "reflectance_percent": {"450 nm": 31, "550 nm": 37, "633 nm": 48, "650 nm": 53}, "permittivity_at_633_nm": {"ε1": -2.8, "ε2": 6.4}, "dip_in_reflectance": {"wavelength_nm": 440, "reflectance_percent": 31}, "interband_ε2": {"0.5 eV": 85, "0.75 eV": 35, "1 eV": 19, "1.25 eV": 11, "1.5 eV": 6.5, "2 eV": 6.2, "3 eV": 7.3, "5 eV": 8.3}, "plasmonic_quality_−ε1/ε2_at_633_nm": 0.44, "colour_CIELAB": {"L*": 68, "a*": 5, "b*": 8, "C*": 10}, "sunlight_absorbed_by_an_opaque_piece_percent": 38, "daylight_through_a_10_nm_film_percent": 52, "width_of_hyperbolic_range_eV": 0.0, "absorption_of_a_small_sphere_in_water_um2_per_um3": {"400 to 700 nm": 28, "700 to 1350 nm": 6.7}, "mean_interband_ε2_from_800_to_2500_nm": 25}, "ground_state": {"method": "r²SCAN", "program": "dft", "energy_above_hull_meV_per_atom": 35, "magnetic_order": "none"}, "notes_on_the_results": {"notes": ["The free electrons' plasma energy is 4.98 eV (5.3 across c and 4.2 along c). The plasmon is given for light polarised across c, where the crystal conducts best. That polarisation's ε₁ first rises through zero at 2.17 eV, but with an ε₂ of 6.3 that is too damped to count as a plasmon. The lowest zero that is sharp, or has little loss, is the plasmon at 11.43 eV.", "Up to 8 eV, the mean ε₂ of the transitions between bands has a local peak of 9.4 at 4.2 eV. For light polarised across c, the ε₂ of the transitions between bands is already over 1 at 0.3 eV, the lowest energy that is looked at, so no onset is given. A clear window, in which it stays under 1 just above the plasmon, is looked for only where the plasmon lies under 5 eV.", "Between 0.5 and 5 eV, a small sphere of it in water absorbs with its most prominent peak at 1.92 eV, where its cross-section for each volume is 37 μm² per μm³ and ε is −3.7 + 4.6i for the polarisation that absorbs most. By 5 eV that cross-section has risen further, to 53. The sphere's plasmon needs ε₁ near −3.5 and a small ε₂.", "From 4.78 eV to 5.71 eV, ε₁ is negative for one polarisation and positive for another, and that is the widest of several such stretches. But to count as hyperbolic it has to be larger in size than ε₂ in both, and no such range is 0.05 eV wide. Within that stretch it comes nearest at 5.44 eV, where ε is 0.50 + 7.6i across c and −0.49 + 7.0i along c."]}, "run_times": {"this_property": ["r²SCAN single point with independent-particle optics (10 atoms, 288 k-points, 172 bands, k·p interpolation between the k-points): 2.2 min on 4 vCPUs (AMD EPYC)."]}}